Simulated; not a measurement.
{"formula": "YIr6Ge3Si", "space_group": "P-6m2", "property": "electric field gradients and quadrupole couplings", "method": {"name": "r²SCAN", "program": "dft", "known_error": "These runs use's own PAW data, which differ from the ground state's."}, "notes": ["The gradients are for atoms at rest. Vzz is the tensor's principal value of largest size. A coupling is the size of eQVzz/h, for the isotope's tabulated quadrupole moment Q (Stone, IAEA, INDC(NDS)-0833, 2021). A site's number counts its element's sites in the structure's order.", "Spin–orbit coupling is left out, which can move the gradients at and beside Ir. In our tests it moved some heavy elements' by next to nothing, and Bi's in Bi₂Se₃ by over half."], "caution": "Some of these results are doubtful; see the notes after them.", "values": {"sites": {"Y": {"Vzz_1e21_V_per_m2": -4.31, "asymmetry": 0.0}, "Ir1": {"Vzz_1e21_V_per_m2": 15.4, "asymmetry": 0.37, "Vzz_axis": "at right angles to c", "isotope": "191Ir", "quadrupole_coupling_size_MHz": 304, "highest_NQR_line_MHz": 155}, "Ir2": {"Vzz_1e21_V_per_m2": 8.15, "asymmetry": 0.06, "Vzz_axis": "along c", "isotope": "191Ir", "quadrupole_coupling_size_MHz": 161, "highest_NQR_line_MHz": 80.5}, "Ge": {"Vzz_1e21_V_per_m2": 7.3, "asymmetry": 0.85, "isotope": "73Ge", "quadrupole_coupling_size_MHz": 34.6, "highest_NQR_line_MHz": 5.41}, "Si": {"Vzz_1e21_V_per_m2": 0.84, "asymmetry": 0.0}}}, "structure": {"cell": {"a": 7.113, "c": 3.858}, "sites": [["Y", "1a", 0, 0, 0], ["Ir", "3j", 0.5303, 0.4697, 0], ["Ir", "3k", 0.2018, 0.7982, 0.5], ["Ge", "3k", 0.8058, 0.1942, 0.5], ["Si", "1c", "1/3", "2/3", 0]], "relaxed_in": "r²SCAN", "starting_structure": "a guess, made by putting other elements into another crystal's structure, and relaxing or resizing it with learned potentials"}, "ground_state": {"method": "r²SCAN", "program": "dft", "energy_above_hull_meV_per_atom": 0, "magnetic_order": "none"}, "notes_on_the_results": {"notes": ["By Löwdin's projections in the DFT code, Ir1's d orbitals hold 8.07 electrons, and dxy + dx²−y² − (dxz + dyz)/2 − dz² is +0.05, with z along the axis of Vzz; Ir2's d orbitals hold 8.11 electrons, and dxy + dx²−y² − (dxz + dyz)/2 − dz² is −0.07, with z along the axis of Vzz. These counts move charge from anions to cations, so they compare only between sites with like neighbours, and to about 0.03 electron. A positive imbalance makes Vzz more positive, but uneven p orbitals, which aren't counted, often outweigh it.", "The gradient at Ir1 and Ir2 is less sure than the known error says.", "At Y, Ge and Si, a coarser mesh of k-points may change the gradient by up to a quarter, or by 0.04 × 10²¹ V/m² where it is small.", "Where the asymmetry is near 1, Vzz's sign and axis say little."]}, "run_times": {"this_property": ["r²SCAN single point with electric field gradients (11 atoms, 1,377 k-points): 66 s on 4 vCPUs (Intel Xeon).", "r²SCAN single point with electric field gradients on a coarser k-mesh as a check (11 atoms, 637 k-points): 25 s on 4 vCPUs (Intel Xeon).", "r²SCAN single point (11 atoms, 637 k-points): 34 s on 4 vCPUs (AMD EPYC).", "Together these used 8.3 vCPU-minutes."]}}